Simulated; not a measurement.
{"formula": "Y6Au2Al", "space_group": "Immm", "property": "optical response and colour of a metal", "method": {"name": "r²SCAN", "program": "dft", "known_error": "In our tests on 21 metals, its reflectance near 633 nm missed the measured one by 4 percentage points in the median, but by 19 to 28 in copper, TiN and AuAl₂, and in an earlier test by 38 in VN."}, "notes": ["The spectrum is that of independent particles, without local fields or spin–orbit coupling. The free electrons' damping isn't calculated, but taken as 0.1 eV. The transitions between bands are smeared by 0.1 eV, and their lifetimes, which would smooth peaks and dips, are left out.", "A reflectance is a flat surface's at normal incidence, and the colour is that of its mirror reflection in daylight. They and ε are means over polarisations. The film is free-standing and has that mean ε, and the sunlight is AM1.5G. The sphere is far smaller than the wavelength, and a value for a range is a mean over photon energy.", "r²SCAN puts the filled d bands of Au too high, so any transitions from them begin too low, in a true metal by some tenths of an eV.", "The lowest plasmon is taken as the first energy at which ε₁ rises through zero with an ε₂ under 2, or under 5 if that zero is sharp. The strongest peak of energy loss can lie far higher. Over 8 eV ε₁ often grazes zero, so the plasmon can be many eV wide, and another zero could have counted. Its energy hasn't been tested against measurement."], "structure": {"cell": {"a": 9.602, "b": 9.743, "c": 10.536}, "sites": [["Y", "8l", 0, 0.3053, 0.2371], ["Y", "8m", 0.2042, 0, 0.1709], ["Y", "8n", 0.2846, 0.3188, 0], ["Au", "4g", 0, 0.1596, 0], ["Au", "4i", 0, 0, 0.3658], ["Al", "2b", 0, 0.5, 0.5], ["Al", "2d", 0.5, 0, 0.5]], "relaxed_in": "r²SCAN", "starting_structure": "a guess, made by putting other elements into a known structure and scaling its cell"}, "values": {"unscreened_plasma_energy_of_free_electrons_eV": 1.69, "polarisation_of_plasmon_and_onset": "none, as they are those of the mean ε", "lowest_plasmon_eV": 12.23, "interband_onset_eV": null, "reflectance_percent": {"450 nm": 49, "550 nm": 54, "633 nm": 57, "650 nm": 58}, "permittivity_at_633_nm": {"ε1": -5.5, "ε2": 15}, "interband_ε2": {"0.5 eV": 76, "0.75 eV": 49, "1 eV": 35, "1.25 eV": 30, "1.5 eV": 22, "2 eV": 15, "3 eV": 8.8, "5 eV": 5.0}, "plasmonic_quality_−ε1/ε2_at_633_nm": 0.37, "colour_CIELAB": {"L*": 78, "a*": 2, "b*": 5, "C*": 5}, "sunlight_absorbed_by_an_opaque_piece_percent": 42, "daylight_through_a_10_nm_film_percent": 34, "width_of_hyperbolic_range_eV": 0.0, "absorption_of_a_small_sphere_in_water_um2_per_um3": {"400 to 700 nm": 23, "700 to 1350 nm": 5.7}, "mean_interband_ε2_from_800_to_2500_nm": 40}, "ground_state": {"method": "r²SCAN", "program": "dft", "energy_above_hull_meV_per_atom": 61, "magnetic_order": "none"}, "notes_on_the_results": {"notes": ["The free electrons' plasma energy is 1.69 eV (1.6 along a, 1.8 along b and 1.7 along c). The mean ε₁ first rises through zero at 4.64 eV, but with an ε₂ of 5.1 that is too damped to count as a plasmon. The lowest zero that is sharp, or has little loss, is the plasmon at 12.23 eV.", "Up to 8 eV, the mean ε₂ of the transitions between bands has a local peak of 6.2 at 5.6 eV. It is already over 1 at 0.3 eV, the lowest energy that is looked at, so no onset is given. A clear window, in which it stays under 1 just above the plasmon, is looked for only where the plasmon lies under 5 eV.", "At 633 nm, by axis, ε is −2.4 + 16i along a, −3.8 + 13i along b and −10 + 16i along c. Depending on the polarisation, it reflects 53% along a, 53% along b and 66% along c, a contrast of 12 points by the unrounded values.", "The absorption of a small sphere of it in water has no strong, clear peak between 0.5 and 5 eV, but rises to 61 μm² per μm³ by 5 eV. The sphere's plasmon needs ε₁ near −3.5 and a small ε₂.", "From 3.93 eV to 4.88 eV, ε₁ is negative for one polarisation and positive for another, and that is the widest of several such stretches. But to count as hyperbolic it has to be larger in size than ε₂ in both, and no such range is 0.05 eV wide. Within that stretch it comes nearest at 4.72 eV, where ε is 0.36 + 4.9i along a, −0.35 + 4.8i along b and 0.35 + 5.5i along c."]}, "run_times": {"this_property": ["r²SCAN single point with independent-particle optics (18 atoms, 5×5×5 k-mesh, 302 bands, k·p interpolation between the k-points): 1.9 min on 16 vCPUs (Intel Xeon)."]}}